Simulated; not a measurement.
{"formula": "RbGaSn2F8", "space_group": "P-1", "property": "orbital make-up of the electronic states", "method": {"name": "r²SCAN+rVV10, with Löwdin's projections of the states", "program": "our DFT code", "known_error": "In our tests on 61 crystals, our DFT code and VASP agreed within 0.05 eV on a centre and 1 point on a share nine times in ten, but another choice of orbitals often changes a share by 10 to 60% of itself, and typically moves a centre by 0.1 eV, or by 0.3 for an early metal's d and 0.7 for a metal's p."}, "notes": ["Our DFT code projects the states on free atoms' orbitals, made orthogonal by Löwdin's method, and our own script averages over energy, so counts and shares are approximate.", "A shell's centre is the mean energy of the middle 80% of its filled states, over all its element's atoms, and its marks are the means around their 10% and 90% points. Its count includes its share of the bonds, so a formally empty shell has one too.", "What a shell has below the lowest energy that is counted, as in the 2s bands of N, O and F, is left out, so its count can be short.", "Energies are from the valence-band top, and states are counted down to −12 eV, or −17 for Rb 4p, Ga 4s and Sn 5s. A shell may have gaps between its marks, so its centre is a mean and needn't be a level. Weight in a distant band can pull a mark far out, and the centre too.", "The shares of the highest filled and the lowest empty state are means over any states that are degenerate with them. Those within 0.3 eV can differ, since a flatter band nearby can outweigh that state.", "The rest of the states lies in shells that aren't named, such as most elements' outer s, or in no orbital, as between the atoms. Most metals' empty p shells aren't projected on, so their neighbours' counts and shares take in part of that weight.", "These states are calculated without spin–orbit coupling, which would split Rb 4p and Sn 5p.", "The remaining notes are on the crystal's structure and ground state.", "The gap of a halide in r²SCAN+rVV10 is typically 25 to 35% too narrow, by our tests."], "caution": "The crystal's structure or ground state is in some doubt; see the notes after the results.", "structure": {"cell": {"a": 4.906, "b": 6.407, "c": 6.647, "alpha": 107.01, "beta": 102.89, "gamma": 97.21}, "sites": [["Rb", "1a", 0, 0, 0], ["Ga", "1f", 0.5, 0, 0.5], ["Sn", "2i", 0.7429, 0.5549, 0.2586], ["F", "2i", 0.3859, 0.2441, 0.4272], ["F", "2i", 0.1223, 0.8373, 0.3652], ["F", "2i", 0.412, 0.1336, 0.7686], ["F", "2i", 0.2773, 0.4429, 0.0721]], "relaxed_in": "r²SCAN+rVV10", "starting_structure": "a calculated one from the Alexandria database"}, "values": {"filled_shells": {"Rb 4p": {"electrons_per_atom": 6.0, "centre_eV": -9.21, "lower_mark_eV": -9.3, "upper_mark_eV": -8.9}, "Ga 4s": {"electrons_per_atom": 0.4, "centre_eV": -7.62, "lower_mark_eV": -8.1, "upper_mark_eV": -5.7}, "Ga 4p": {"electrons_per_atom": 0.6, "centre_eV": -5.55, "lower_mark_eV": -6.7, "upper_mark_eV": -3.4}, "Sn 5s": {"electrons_per_atom": 1.7, "centre_eV": -3.37, "lower_mark_eV": -7.5, "upper_mark_eV": -0.2}, "Sn 5p": {"electrons_per_atom": 0.9, "centre_eV": -3.68, "lower_mark_eV": -6.1, "upper_mark_eV": -0.5}, "F 2p": {"electrons_per_atom": 5.6, "centre_eV": -4.19, "lower_mark_eV": -6.4, "upper_mark_eV": -3.0}}, "shares_within_0.3_eV_of_the_valence_band_top_percent": {"Sn 5s": 51, "F 2p": 33, "Sn 5p": 13, "Ga 4p": 1, "the rest": 2}, "shares_within_0.3_eV_of_the_conduction_band_bottom_percent": {"Sn 5p": 47, "F 2p": 9, "Ga 4s": 7, "Sn 5s": 2, "the rest": 35}, "shares_of_the_highest_filled_state_percent": {"Sn 5s": 52, "F 2p": 34, "Sn 5p": 13, "the rest": 1}, "shares_of_the_lowest_empty_state_percent": {"Sn 5p": 46, "F 2p": 8, "Ga 4s": 6, "Sn 5s": 2, "the rest": 38}}, "ground_state": {"method": "r²SCAN+rVV10", "program": "our DFT code", "energy_above_hull_meV_per_atom": 19, "magnetic_order": "none"}, "notes_on_the_results": {"notes": ["The highest energy at which Rb 4p holds most of the states is −9.16 eV, and the next band begins 0.90 eV above that.", "The remaining notes are on the crystal's structure and ground state.", "The crystal's strongest bonds, judged by their lengths, formed layers before its relaxation, and now form a three-dimensional network."]}, "run_times": {"this_property": ["Our DFT code, r²SCAN+rVV10 single point with density of states (12 atoms, 120 k-points, 1,080-point k-mesh for the density of states): 69 s on 16 vCPUs (Intel Xeon)."]}}